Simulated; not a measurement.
{"subject": "A step of wet etching: the Si–N bond of SiF₃–N(SiH₃)₂, attacked in water by H₂F₃⁻, with 3 further water molecules", "context": "The cluster is a free molecule that stands for one site of silicon nitride, with no lattice to hold it. The etchant is met in concentrated HF. Clusters and etchants are crossed systematically, so this needn't be a workable etch, and one step's rate isn't a film's etch rate.", "cluster_smiles": "F[Si:1](F)(F)[N:2]([SiH3])[SiH3]", "etchant_smiles": "[F-:3].F.F", "numbered_atoms": "1 is the centre, 2 leaves it, and 3 or an atom like it attacks. Protons on N, O, S and halogens are free to move, so the names are of the starting forms.", "total_charge": -1, "method": {"search": "A learned potential (OrbMol-v2), with a correction for the solvent that we fitted to DFT, searched at random for the complexes, intermediates and saddles, with protons passing directly or by way of the other molecules. It kept only paths on which the named etchant breaks the named bond, though a water may bind the centre too, and which leave the cluster's other bonds whole. So an attack by another of the molecules, on another bond or on a capping group may be faster. Most of that search ran on a quicker network that we taught to copy the potential, which then refined the lowest. All structures are closed shells, so no path by way of radicals, or of the solid's own electrons and holes, was searched.", "structures_and_vibrations": "B3LYP-D4 in PySCF, in a C-PCM continuum of water with SMD's radii (but at least 2 Å for metals), then converged the lowest candidates, followed each saddle downhill to both its ends by relaxations in short steps, and gave the vibrations, by differences of its forces. Its basis is def2-SVP on H to F, and def2-TZVP on heavier atoms without the main groups' f functions, with diffuse functions on N, chalcogens and halogens. Every structure, vibration and energy here is from DFT or beyond. ", "energies": "Final energies are single points by PySCF, in the def2-TZVPD basis with density fitting, in SMD's continuum of water at 25 °C, with SMD18's radii for Br and I and at least 2 Å for each metal. Elements past Kr have def2's scalar-relativistic core potentials, and there is no other relativity, no spin–orbit coupling and no counterpoise correction. The second continuum is C-PCM, with 1.2 times the van der Waals radii (1.32 Å for H, and at least 2.4 Å for metals) and no surface tensions. The values in a vacuum are on the same structures. There most ions with two or more negative charges don't bind their last electrons, which only the basis holds in. CCSD(T) is a composite estimate of its basis limit in a vacuum, with ωB97M-V's solvation energy added: Hartree–Fock in quadruple zeta, MP2's correlation extrapolated from triple and quadruple zeta (both by PySCF), and Psi4's DLPNO-CCSD(T) less its local MP2 in triple zeta, with its normal cut-offs, but for a tight one on pairs and looser ones on triples. The bases are jun-cc-pV(n+d)Z for H, B to F and Al to Cl, cc-pwCVnZ for the d block, and aug-cc-pwCVnZ less its highest diffuse shell for the heavier p block, with core potentials from Cu on. The d block's outer cores and the heavier p block's d shells are correlated, and other cores are frozen. On 14 small reactions of ours, the local approximation was 0.014 eV (0.6% of their mean size) from canonical CCSD(T) on average, and at most 0.04 eV (3%), and bound every complex a little too weakly.", "charges_and_bond_orders": "Charges, Wiberg's bond orders (both in intrinsic atomic orbitals) and frontier levels are ωB97M-V's in SMD. Atoms are numbered by their lines in that point's own structure, and angles are in degrees.", "free_energies": "A free energy adds to each method's energy the zero-point and thermal terms of a rigid rotor and harmonic oscillator, with Grimme's free-rotor entropy for soft modes, at 1 mol/L. Each state is the lowest arrangement that was found for it, with no symmetry number or entropy of conformers, so values are for one bond. Changes of conformer and of hydrogen bonds, the moves of protons away from an intermediate's centre or within the reactants' and products' complexes, and a metal's uptake of water are all taken to be fast.", "barriers_and_rates": "The barrier is the largest rise in free energy along the path, from the separate reactants, their complex, or any intermediate that is reached before that rise's top. B3LYP-D4, with estimated thermal terms, judges which minima off the path are so reached. But where such a minimum seemed deep enough to raise the barrier, and its way in lay within about 30 kJ/mol of that top, ωB97M-V at 25 °C settles it for all methods. Every method's barrier is along the path that is lowest by ωB97M-V, which needn't be its own lowest. Rates are Eyring's, with no tunnelling or recrossing. The continuum is that of pure water at 25 °C at every temperature, which is a rough stand-in for a hot or concentrated bath, and its own entropy is counted in the energy. Bringing molecules together costs a gas's entropy here, so a barrier from the separate reactants probably grows too fast with temperature, by roughly 15 kJ/mol in 100 K, and these rates give no reliable activation energy."}, "known_errors": "These calculations missed their check against measurements, in every method. On 31 measured rates of molecules in water, ωB97M-V's barriers are 13 kJ/mol (17%) off on average, which is over a hundredfold in rate. It orders 49 of 53 clearly different pairs of molecules' rates rightly, but its differences are about as far off as the measured ones are large. Against 19 etch rates of Si, Ge and their compounds, each taken as one site's barrier, it's 27 kJ/mol (30%) off, and orders only 16 of 21 clear pairs rightly, so it doesn't predict selectivities. Its 22 activation energies are 30 kJ/mol (51%) too low on average. No molecule tested an oxidation, fluoride's attack on Si, or any bond of Si or Ge but Si–O, and nothing tested HfO₂, ZrO₂, a low-k film or any III–V compound but AlN. For Si–N bonds, ωB97M-V's barriers are 38 kJ/mol (40%) too low on average against six etch rates of silicon nitride, and they wrongly make it faster than silica in dilute HF. In our own tests, three new searches in place of the one, with an earlier and less thorough way of following them up, moved 102 barriers by 4 kJ/mol (6%) on average, 13 of them by over 10, and by at most 26. Converging and vibrating the structures again in a triple-zeta basis on every atom moved 21 smaller cases' barriers by 1.2 kJ/mol (1.4%) on average, and by at most 4. The forces leave out the grid's response. Adding it, on a finer grid, moved 34 structures' free energies by 0.3 kJ/mol on average (0.4% of a typical barrier), and by at most 3.", "separate_reactants": {"about": "The zero of every level is the cluster alone at 1 mol/L, and the etchant together with its waters at 1 mol/L, each in the continuum.", "cluster": {"centre": "Si2", "centre's_charge": 2.08, "centre's_neighbours": [{"atoms": "Si2–N5", "group": "N(Si)(Si), which leaves", "length_ang": 1.675, "bond_order": 0.83, "charge": -1.36, "hydrogen_bonds_accepted": 0}, {"atoms": "Si2–F1", "group": "F", "length_ang": 1.591, "bond_order": 0.66, "charge": -0.56, "hydrogen_bonds_accepted": 0, "angle_from_the_leaving_atom": 114}, {"atoms": "Si2–F3", "group": "F", "length_ang": 1.592, "bond_order": 0.65, "charge": -0.56, "hydrogen_bonds_accepted": 0, "angle_from_the_leaving_atom": 110}, {"atoms": "Si2–F4", "group": "F", "length_ang": 1.592, "bond_order": 0.66, "charge": -0.56, "hydrogen_bonds_accepted": 0, "angle_from_the_leaving_atom": 114}], "highest_filled_eV": -10.519, "lowest_empty_eV": 0.73}, "etchant_with_its_waters": {"molecules": "HF₂⁻ + HF + 3 H₂O", "highest_filled_eV": -11.493}}, "mechanism": "associative: the centre takes a new group, and the bond breaks afterwards", "lowest_path_found": [{"point": "the reactants' complex", "molecules": "Si₃H₆NF₃ + HF₂⁻ + HF + 3 H₂O", "free_energy_at_25_C_kJ_per_mol": {"ωB97M-V": 25.5, "PBE0-D3(BJ)": 37.5, "r²SCAN-D4": 26.0, "LC-ωPBE-D3(BJ)": 35.1, "ωB97M-V in C-PCM": 33.1}, "energy_without_thermal_terms_by_ωB97M-V_kJ_per_mol": -40.7, "centre": "Si2", "centre's_charge": 2.04, "centre's_neighbours": [{"atoms": "Si2–N5", "group": "N(Si)(Si), which leaves", "length_ang": 1.68, "bond_order": 0.83, "charge": -1.35, "hydrogen_bonds_accepted": 0}, {"atoms": "Si2–F1", "group": "F", "length_ang": 1.591, "bond_order": 0.66, "charge": -0.56, "hydrogen_bonds_accepted": 0, "angle_from_the_leaving_atom": 116}, {"atoms": "Si2–F3", "group": "F", "length_ang": 1.61, "bond_order": 0.62, "charge": -0.58, "hydrogen_bonds_accepted": 0, "angle_from_the_leaving_atom": 107}, {"atoms": "Si2–F4", "group": "F", "length_ang": 1.594, "bond_order": 0.65, "charge": -0.57, "hydrogen_bonds_accepted": 0, "angle_from_the_leaving_atom": 119}]}, {"point": "saddle 1", "what": "Between the two ends of its descents, Si2–F10 forms.", "unstable_mode_per_cm": "86i", "that_mode_mostly_changes": ["Si2–F10"], "free_energy_at_25_C_kJ_per_mol": {"ωB97M-V": 26.2, "PBE0-D3(BJ)": 39.7, "r²SCAN-D4": 27.8, "LC-ωPBE-D3(BJ)": 36.6, "ωB97M-V in C-PCM": 33.9}, "energy_without_thermal_terms_by_ωB97M-V_kJ_per_mol": -42.6, "centre": "Si2", "centre's_charge": 2.03, "centre's_neighbours": [{"atoms": "Si2–N5", "group": "N(Si)(Si), which leaves", "length_ang": 1.684, "bond_order": 0.82, "charge": -1.35, "hydrogen_bonds_accepted": 0}, {"atoms": "Si2–F1", "group": "F", "length_ang": 1.594, "bond_order": 0.65, "charge": -0.56, "hydrogen_bonds_accepted": 0, "angle_from_the_leaving_atom": 118}, {"atoms": "Si2–F3", "group": "F", "length_ang": 1.62, "bond_order": 0.61, "charge": -0.59, "hydrogen_bonds_accepted": 0, "angle_from_the_leaving_atom": 105}, {"atoms": "Si2–F4", "group": "F", "length_ang": 1.597, "bond_order": 0.65, "charge": -0.57, "hydrogen_bonds_accepted": 0, "angle_from_the_leaving_atom": 120}, {"atoms": "Si2–F10", "group": "F", "length_ang": 2.44, "bond_order": 0.13, "charge": -0.6, "hydrogen_bonds_accepted": 3, "angle_from_the_leaving_atom": 82}]}, {"point": "intermediate 1", "what": "an adduct", "molecules": "Si₃H₆NF₄⁻ + 2 HF + 3 H₂O", "free_energy_at_25_C_kJ_per_mol": {"ωB97M-V": -18.9, "PBE0-D3(BJ)": -11.4, "r²SCAN-D4": -21.8, "LC-ωPBE-D3(BJ)": -12.2, "ωB97M-V in C-PCM": -7.9}, "energy_without_thermal_terms_by_ωB97M-V_kJ_per_mol": -91.8, "centre": "Si2", "centre's_charge": 2.0, "centre's_neighbours": [{"atoms": "Si2–N5", "group": "N(Si)(Si), which leaves", "length_ang": 1.731, "bond_order": 0.73, "charge": -1.34, "hydrogen_bonds_accepted": 0}, {"atoms": "Si2–F1", "group": "F", "length_ang": 1.633, "bond_order": 0.6, "charge": -0.6, "hydrogen_bonds_accepted": 0, "angle_from_the_leaving_atom": 122}, {"atoms": "Si2–F3", "group": "F", "length_ang": 1.65, "bond_order": 0.57, "charge": -0.58, "hydrogen_bonds_accepted": 1, "angle_from_the_leaving_atom": 124}, {"atoms": "Si2–F4", "group": "F", "length_ang": 1.695, "bond_order": 0.51, "charge": -0.63, "hydrogen_bonds_accepted": 0, "angle_from_the_leaving_atom": 93}, {"atoms": "Si2–F9", "group": "F", "length_ang": 1.73, "bond_order": 0.47, "charge": -0.61, "hydrogen_bonds_accepted": 1, "angle_from_the_leaving_atom": 91}]}, {"point": "saddle 2", "what": "Between the two ends of its descents, Si2–F9 forms and H25 moves from F9 to O12.", "unstable_mode_per_cm": "117i", "that_mode_mostly_changes": ["Si2–F9", "O12–H25"], "free_energy_at_25_C_kJ_per_mol": {"ωB97M-V": 4.5, "PBE0-D3(BJ)": 21.5, "r²SCAN-D4": 1.1, "LC-ωPBE-D3(BJ)": 18.1, "ωB97M-V in C-PCM": 17.3}, "energy_without_thermal_terms_by_ωB97M-V_kJ_per_mol": -68.3, "centre": "Si2", "centre's_charge": 1.96, "centre's_neighbours": [{"atoms": "Si2–N5", "group": "N(Si)(Si), which leaves", "length_ang": 1.762, "bond_order": 0.66, "charge": -1.34, "hydrogen_bonds_accepted": 0}, {"atoms": "Si2–F1", "group": "F", "length_ang": 1.669, "bond_order": 0.55, "charge": -0.62, "hydrogen_bonds_accepted": 0, "angle_from_the_leaving_atom": 102}, {"atoms": "Si2–F3", "group": "F", "length_ang": 1.692, "bond_order": 0.52, "charge": -0.6, "hydrogen_bonds_accepted": 1, "angle_from_the_leaving_atom": 101}, {"atoms": "Si2–F4", "group": "F", "length_ang": 1.703, "bond_order": 0.5, "charge": -0.58, "hydrogen_bonds_accepted": 1, "angle_from_the_leaving_atom": 98}, {"atoms": "Si2–F8", "group": "F", "length_ang": 1.67, "bond_order": 0.54, "charge": -0.61, "hydrogen_bonds_accepted": 0, "angle_from_the_leaving_atom": 99}, {"atoms": "Si2–F9", "group": "FH", "length_ang": 2.325, "bond_order": 0.17, "charge": -0.55, "hydrogen_bonds_accepted": 0, "angle_from_the_leaving_atom": 179}], "other_changing_bonds": [{"atoms": "F9–H25", "length_ang": 1.075, "bond_order": 0.47}, {"atoms": "O12–H25", "length_ang": 1.295, "bond_order": 0.34}]}, {"point": "intermediate 2", "what": "an adduct", "molecules": "Si₃H₆NF₅²⁻ + HF + H₃O⁺ + 2 H₂O", "free_energy_at_25_C_kJ_per_mol": {"ωB97M-V": -12.1, "PBE0-D3(BJ)": 3.9, "r²SCAN-D4": -19.0, "LC-ωPBE-D3(BJ)": -1.0, "ωB97M-V in C-PCM": 8.8}, "energy_without_thermal_terms_by_ωB97M-V_kJ_per_mol": -94.8, "centre": "Si2", "centre's_charge": 1.94, "centre's_neighbours": [{"atoms": "Si2–N5", "group": "N(Si)(Si), which leaves", "length_ang": 1.825, "bond_order": 0.59, "charge": -1.33, "hydrogen_bonds_accepted": 0}, {"atoms": "Si2–F1", "group": "F", "length_ang": 1.698, "bond_order": 0.5, "charge": -0.63, "hydrogen_bonds_accepted": 0, "angle_from_the_leaving_atom": 93}, {"atoms": "Si2–F3", "group": "F", "length_ang": 1.764, "bond_order": 0.43, "charge": -0.58, "hydrogen_bonds_accepted": 1, "angle_from_the_leaving_atom": 90}, {"atoms": "Si2–F4", "group": "F", "length_ang": 1.75, "bond_order": 0.45, "charge": -0.6, "hydrogen_bonds_accepted": 1, "angle_from_the_leaving_atom": 92}, {"atoms": "Si2–F8", "group": "F", "length_ang": 1.696, "bond_order": 0.51, "charge": -0.65, "hydrogen_bonds_accepted": 0, "angle_from_the_leaving_atom": 95}, {"atoms": "Si2–F9", "group": "F", "length_ang": 1.743, "bond_order": 0.48, "charge": -0.61, "hydrogen_bonds_accepted": 1, "angle_from_the_leaving_atom": 176}]}, {"point": "saddle 3", "what": "Between the two ends of its descents, H23 moves from O11 to F10, H25 moves from O12 to N5 and H26 moves from F10 to O12.", "unstable_mode_per_cm": "274i", "that_mode_mostly_changes": ["N5–H25", "F10–H26", "O12–H25"], "free_energy_at_25_C_kJ_per_mol": {"ωB97M-V": 3.8, "PBE0-D3(BJ)": 14.5, "r²SCAN-D4": -8.9, "LC-ωPBE-D3(BJ)": 10.6, "ωB97M-V in C-PCM": 24.7}, "energy_without_thermal_terms_by_ωB97M-V_kJ_per_mol": -77.8, "centre": "Si2", "centre's_charge": 1.96, "centre's_neighbours": [{"atoms": "Si2–N5", "group": "N(Si)(Si), which leaves", "length_ang": 1.906, "bond_order": 0.51, "charge": -1.27, "hydrogen_bonds_accepted": 1}, {"atoms": "Si2–F1", "group": "F", "length_ang": 1.699, "bond_order": 0.52, "charge": -0.65, "hydrogen_bonds_accepted": 0, "angle_from_the_leaving_atom": 178}, {"atoms": "Si2–F3", "group": "F", "length_ang": 1.73, "bond_order": 0.46, "charge": -0.6, "hydrogen_bonds_accepted": 1, "angle_from_the_leaving_atom": 89}, {"atoms": "Si2–F4", "group": "F", "length_ang": 1.746, "bond_order": 0.45, "charge": -0.6, "hydrogen_bonds_accepted": 1, "angle_from_the_leaving_atom": 90}, {"atoms": "Si2–F8", "group": "F", "length_ang": 1.699, "bond_order": 0.5, "charge": -0.63, "hydrogen_bonds_accepted": 0, "angle_from_the_leaving_atom": 90}, {"atoms": "Si2–F9", "group": "F", "length_ang": 1.697, "bond_order": 0.51, "charge": -0.65, "hydrogen_bonds_accepted": 0, "angle_from_the_leaving_atom": 92}], "other_changing_bonds": [{"atoms": "N5–H25", "length_ang": 1.527, "bond_order": 0.25}, {"atoms": "F10–H23", "length_ang": 1.357, "bond_order": 0.24}, {"atoms": "F10–H26", "length_ang": 1.329, "bond_order": 0.26}, {"atoms": "O11–H23", "length_ang": 1.061, "bond_order": 0.59}, {"atoms": "O12–H25", "length_ang": 1.091, "bond_order": 0.57}, {"atoms": "O12–H26", "length_ang": 1.075, "bond_order": 0.57}]}, {"point": "intermediate 3", "what": "an adduct", "molecules": "Si₃H₇NF₅⁻ + HF + 3 H₂O", "free_energy_at_25_C_kJ_per_mol": {"ωB97M-V": -69.7, "PBE0-D3(BJ)": -49.5, "r²SCAN-D4": -68.6, "LC-ωPBE-D3(BJ)": -58.1, "ωB97M-V in C-PCM": -56.6}, "energy_without_thermal_terms_by_ωB97M-V_kJ_per_mol": -150.9, "centre": "Si2", "centre's_charge": 1.98, "centre's_neighbours": [{"atoms": "Si2–N5", "group": "NH(Si)(Si), which leaves", "length_ang": 1.999, "bond_order": 0.41, "charge": -1.1, "hydrogen_bonds_accepted": 0}, {"atoms": "Si2–F1", "group": "F", "length_ang": 1.709, "bond_order": 0.49, "charge": -0.61, "hydrogen_bonds_accepted": 1, "angle_from_the_leaving_atom": 87}, {"atoms": "Si2–F3", "group": "F", "length_ang": 1.692, "bond_order": 0.5, "charge": -0.63, "hydrogen_bonds_accepted": 0, "angle_from_the_leaving_atom": 88}, {"atoms": "Si2–F4", "group": "F", "length_ang": 1.706, "bond_order": 0.49, "charge": -0.61, "hydrogen_bonds_accepted": 1, "angle_from_the_leaving_atom": 88}, {"atoms": "Si2–F8", "group": "F", "length_ang": 1.676, "bond_order": 0.55, "charge": -0.63, "hydrogen_bonds_accepted": 0, "angle_from_the_leaving_atom": 179}, {"atoms": "Si2–F9", "group": "F", "length_ang": 1.693, "bond_order": 0.5, "charge": -0.63, "hydrogen_bonds_accepted": 0, "angle_from_the_leaving_atom": 88}]}, {"point": "held point 1", "what": "No lower saddle was found for this part, in which Si2–N5 breaks. In its place this is the structure relaxed with Si2–N5 held apart, from which DFT falls to the bonded side when it's let go.", "force_left_on_that_bond_eV_per_ang": 0.02, "free_energy_at_25_C_kJ_per_mol": {"ωB97M-V": -57.1, "PBE0-D3(BJ)": -39.4, "r²SCAN-D4": -59.0, "LC-ωPBE-D3(BJ)": -42.7, "ωB97M-V in C-PCM": -40.0}, "energy_without_thermal_terms_by_ωB97M-V_kJ_per_mol": -126.7, "centre": "Si2", "centre's_charge": 2.09, "centre's_neighbours": [{"atoms": "Si2–N5", "group": "NH(Si)(Si), which leaves", "length_ang": 3.419, "bond_order": 0, "charge": -1.17, "hydrogen_bonds_accepted": 0}, {"atoms": "Si2–F1", "group": "F", "length_ang": 1.694, "bond_order": 0.52, "charge": -0.61, "hydrogen_bonds_accepted": 1, "angle_from_the_leaving_atom": 81}, {"atoms": "Si2–F3", "group": "F", "length_ang": 1.671, "bond_order": 0.55, "charge": -0.63, "hydrogen_bonds_accepted": 0, "angle_from_the_leaving_atom": 92}, {"atoms": "Si2–F4", "group": "F", "length_ang": 1.64, "bond_order": 0.58, "charge": -0.59, "hydrogen_bonds_accepted": 1, "angle_from_the_leaving_atom": 67}, {"atoms": "Si2–F8", "group": "F", "length_ang": 1.623, "bond_order": 0.6, "charge": -0.6, "hydrogen_bonds_accepted": 0, "angle_from_the_leaving_atom": 174}, {"atoms": "Si2–F9", "group": "F", "length_ang": 1.632, "bond_order": 0.6, "charge": -0.59, "hydrogen_bonds_accepted": 0, "angle_from_the_leaving_atom": 69}]}, {"point": "the products' complex", "molecules": "SiH₂OF₅⁻ + Si₂H₇N + HF + 2 H₂O", "free_energy_at_25_C_kJ_per_mol": {"ωB97M-V": -76.4, "PBE0-D3(BJ)": -57.1, "r²SCAN-D4": -78.9, "LC-ωPBE-D3(BJ)": -62.1, "ωB97M-V in C-PCM": -64.7}, "energy_without_thermal_terms_by_ωB97M-V_kJ_per_mol": -155.2, "centre": "Si2", "centre's_charge": 2.01, "centre's_neighbours": [{"atoms": "Si2–N5", "group": "NH(Si)(Si), which leaves", "length_ang": 3.953, "bond_order": 0, "charge": -1.18, "hydrogen_bonds_accepted": 1}, {"atoms": "Si2–F1", "group": "F", "length_ang": 1.682, "bond_order": 0.52, "charge": -0.65, "hydrogen_bonds_accepted": 0}, {"atoms": "Si2–F3", "group": "F", "length_ang": 1.693, "bond_order": 0.5, "charge": -0.63, "hydrogen_bonds_accepted": 1}, {"atoms": "Si2–F4", "group": "F", "length_ang": 1.69, "bond_order": 0.52, "charge": -0.63, "hydrogen_bonds_accepted": 0}, {"atoms": "Si2–F8", "group": "F", "length_ang": 1.716, "bond_order": 0.48, "charge": -0.61, "hydrogen_bonds_accepted": 1}, {"atoms": "Si2–F9", "group": "F", "length_ang": 1.674, "bond_order": 0.54, "charge": -0.64, "hydrogen_bonds_accepted": 0}, {"atoms": "Si2–O13", "group": "OH₂", "length_ang": 1.902, "bond_order": 0.39, "charge": -0.7, "hydrogen_bonds_accepted": 0}]}], "barrier": {"at_25_C_kJ_per_mol": {"ωB97M-V": 26.2, "PBE0-D3(BJ)": 39.7, "r²SCAN-D4": 27.8, "LC-ωPBE-D3(BJ)": 36.6, "ωB97M-V in C-PCM": 33.9}, "range_over_the_methods_kJ_per_mol": 13.5, "that_range_as_percent_of_ωB97M-V's_barrier": 52, "by_ωB97M-V_it_runs": "from the separate reactants to saddle 1", "its_parts_by_ωB97M-V_kJ_per_mol": {"energy_in_a_vacuum": -62.2, "the_continuum": 19.6, "zero_point_energy": 11.6, "thermal_enthalpy": 1.4, "minus_T_times_entropy": 55.8}, "the_same_rise_by_the_structures'_B3LYP-D4_kJ_per_mol": 39.3}, "rates": [{"celsius": 25, "barrier_by_ωB97M-V_kJ_per_mol": 26.2, "log10_of_the_rate_per_second_with_1_mol_per_L_of_etchant": {"ωB97M-V": 8.2, "PBE0-D3(BJ)": 5.8, "r²SCAN-D4": 7.9, "LC-ωPBE-D3(BJ)": 6.4, "ωB97M-V in C-PCM": 6.9}, "log10_of_the_dilute_rate_constant_from_the_separate_reactants_by_ωB97M-V_L_per_mol_s": 8.2}, {"celsius": 80, "barrier_by_ωB97M-V_kJ_per_mol": 36.8, "log10_of_the_rate_per_second_with_1_mol_per_L_of_etchant": {"ωB97M-V": 7.4, "PBE0-D3(BJ)": 5.4, "r²SCAN-D4": 7.2, "LC-ωPBE-D3(BJ)": 5.9, "ωB97M-V in C-PCM": 6.3}}], "ways_into_side_wells": [{"from": "the reactants' complex", "to": "an adduct", "point": "saddle 4", "what": "Between the two ends of its descents, Si2–O11 forms.", "unstable_mode_per_cm": "6i", "that_mode_mostly_changes": ["Si2–O11"], "free_energy_at_25_C_kJ_per_mol": {"ωB97M-V": 38.6, "PBE0-D3(BJ)": 45.8, "r²SCAN-D4": 39.7, "LC-ωPBE-D3(BJ)": 44.3, "ωB97M-V in C-PCM": 44.2}, "energy_without_thermal_terms_by_ωB97M-V_kJ_per_mol": -25.0, "centre": "Si2", "centre's_charge": 2.04, "centre's_neighbours": [{"atoms": "Si2–N5", "group": "N(Si)(Si), which leaves", "length_ang": 1.684, "bond_order": 0.82, "charge": -1.35, "hydrogen_bonds_accepted": 0}, {"atoms": "Si2–F1", "group": "F", "length_ang": 1.591, "bond_order": 0.66, "charge": -0.56, "hydrogen_bonds_accepted": 0, "angle_from_the_leaving_atom": 117}, {"atoms": "Si2–F3", "group": "F", "length_ang": 1.613, "bond_order": 0.62, "charge": -0.58, "hydrogen_bonds_accepted": 0, "angle_from_the_leaving_atom": 106}, {"atoms": "Si2–F4", "group": "F", "length_ang": 1.595, "bond_order": 0.65, "charge": -0.57, "hydrogen_bonds_accepted": 0, "angle_from_the_leaving_atom": 118}, {"atoms": "Si2–O11", "group": "OH₂", "length_ang": 2.644, "bond_order": 0.1, "charge": -0.79, "hydrogen_bonds_accepted": 0, "angle_from_the_leaving_atom": 83}]}, {"from": "an adduct", "to": "an adduct", "point": "saddle 5", "what": "Between the two ends of its descents, H24 moves from O12 to F9 and H26 moves from O11 to O13.", "unstable_mode_per_cm": "425i", "that_mode_mostly_changes": ["O13–H26", "O11–H26"], "free_energy_at_25_C_kJ_per_mol": {"ωB97M-V": 7.3, "PBE0-D3(BJ)": 7.7, "r²SCAN-D4": -2.1, "LC-ωPBE-D3(BJ)": 6.2, "ωB97M-V in C-PCM": 14.8}, "energy_without_thermal_terms_by_ωB97M-V_kJ_per_mol": -50.5, "centre": "Si2", "centre's_charge": 1.97, "centre's_neighbours": [{"atoms": "Si2–N5", "group": "N(Si)(Si), which leaves", "length_ang": 1.738, "bond_order": 0.73, "charge": -1.33, "hydrogen_bonds_accepted": 0}, {"atoms": "Si2–F1", "group": "F", "length_ang": 1.702, "bond_order": 0.49, "charge": -0.63, "hydrogen_bonds_accepted": 0, "angle_from_the_leaving_atom": 92}, {"atoms": "Si2–F3", "group": "F", "length_ang": 1.64, "bond_order": 0.6, "charge": -0.6, "hydrogen_bonds_accepted": 0, "angle_from_the_leaving_atom": 120}, {"atoms": "Si2–F4", "group": "F", "length_ang": 1.7, "bond_order": 0.49, "charge": -0.63, "hydrogen_bonds_accepted": 0, "angle_from_the_leaving_atom": 92}, {"atoms": "Si2–O11", "group": "OH₂", "length_ang": 1.71, "bond_order": 0.6, "charge": -0.77, "hydrogen_bonds_accepted": 0, "angle_from_the_leaving_atom": 123}], "other_changing_bonds": [{"atoms": "F9–H24", "length_ang": 1.057, "bond_order": 0.49}, {"atoms": "O11–H26", "length_ang": 1.184, "bond_order": 0.43}, {"atoms": "O12–H24", "length_ang": 1.322, "bond_order": 0.32}, {"atoms": "O13–H26", "length_ang": 1.227, "bond_order": 0.4}]}, {"from": "an adduct", "to": "an adduct", "point": "saddle 6", "what": "Between the two ends of its descents, H20 moves from O12 to N5 and H24 moves from F8 to O12.", "unstable_mode_per_cm": "1040i", "that_mode_mostly_changes": ["N5–H20", "O12–H20"], "free_energy_at_25_C_kJ_per_mol": {"ωB97M-V": 52.4, "PBE0-D3(BJ)": 47.9, "r²SCAN-D4": 36.6, "LC-ωPBE-D3(BJ)": 44.9, "ωB97M-V in C-PCM": 60.6}, "energy_without_thermal_terms_by_ωB97M-V_kJ_per_mol": -10.5, "centre": "Si2", "centre's_charge": 1.97, "centre's_neighbours": [{"atoms": "Si2–N5", "group": "NH(Si)(Si), which leaves", "length_ang": 1.818, "bond_order": 0.59, "charge": -1.22, "hydrogen_bonds_accepted": 0}, {"atoms": "Si2–F1", "group": "F", "length_ang": 1.69, "bond_order": 0.5, "charge": -0.62, "hydrogen_bonds_accepted": 0, "angle_from_the_leaving_atom": 89}, {"atoms": "Si2–F3", "group": "F", "length_ang": 1.701, "bond_order": 0.5, "charge": -0.62, "hydrogen_bonds_accepted": 0, "angle_from_the_leaving_atom": 91}, {"atoms": "Si2–F4", "group": "F", "length_ang": 1.633, "bond_order": 0.61, "charge": -0.59, "hydrogen_bonds_accepted": 0, "angle_from_the_leaving_atom": 118}, {"atoms": "Si2–O11", "group": "OH", "length_ang": 1.669, "bond_order": 0.7, "charge": -0.85, "hydrogen_bonds_accepted": 1, "angle_from_the_leaving_atom": 121}], "other_changing_bonds": [{"atoms": "N5–H20", "length_ang": 1.283, "bond_order": 0.43}, {"atoms": "F8–H24", "length_ang": 1.417, "bond_order": 0.21}, {"atoms": "O12–H20", "length_ang": 1.246, "bond_order": 0.39}, {"atoms": "O12–H24", "length_ang": 1.04, "bond_order": 0.63}]}, {"from": "an adduct", "to": "an adduct", "point": "saddle 7", "what": "Between the two ends of its descents, Si2–F8 forms and H26 moves from F8 to F9.", "unstable_mode_per_cm": "92i", "that_mode_mostly_changes": ["Si2–F8"], "free_energy_at_25_C_kJ_per_mol": {"ωB97M-V": 29.7, "PBE0-D3(BJ)": 43.5, "r²SCAN-D4": 28.4, "LC-ωPBE-D3(BJ)": 36.5, "ωB97M-V in C-PCM": 37.7}, "energy_without_thermal_terms_by_ωB97M-V_kJ_per_mol": -39.9, "centre": "Si2", "centre's_charge": 1.97, "centre's_neighbours": [{"atoms": "Si2–N5", "group": "NH(Si)(Si), which leaves", "length_ang": 1.97, "bond_order": 0.44, "charge": -1.1, "hydrogen_bonds_accepted": 0}, {"atoms": "Si2–F1", "group": "F", "length_ang": 1.667, "bond_order": 0.56, "charge": -0.62, "hydrogen_bonds_accepted": 0, "angle_from_the_leaving_atom": 170}, {"atoms": "Si2–F3", "group": "F", "length_ang": 1.644, "bond_order": 0.56, "charge": -0.6, "hydrogen_bonds_accepted": 0, "angle_from_the_leaving_atom": 93}, {"atoms": "Si2–F4", "group": "F", "length_ang": 1.65, "bond_order": 0.57, "charge": -0.61, "hydrogen_bonds_accepted": 0, "angle_from_the_leaving_atom": 86}, {"atoms": "Si2–F8", "group": "F", "length_ang": 2.551, "bond_order": 0.11, "charge": -0.59, "hydrogen_bonds_accepted": 2, "angle_from_the_leaving_atom": 85}, {"atoms": "Si2–O11", "group": "OH", "length_ang": 1.659, "bond_order": 0.7, "charge": -0.9, "hydrogen_bonds_accepted": 0, "angle_from_the_leaving_atom": 86}], "other_changing_bonds": [{"atoms": "F8–H26", "length_ang": 1.162, "bond_order": 0.39}, {"atoms": "F9–H26", "length_ang": 1.121, "bond_order": 0.43}], "other_imaginary_modes_counted_as_real_per_cm": ["10i"]}, {"from": "an adduct", "to": "an adduct", "point": "saddle 8", "what": "Between the two ends of its descents, H24 moves from F10 to F8 and H27 moves from N5 to F10.", "unstable_mode_per_cm": "377i", "that_mode_mostly_changes": ["F10–H24"], "free_energy_at_25_C_kJ_per_mol": {"ωB97M-V": 17.5, "PBE0-D3(BJ)": 38.1, "r²SCAN-D4": 16.5, "LC-ωPBE-D3(BJ)": 30.8, "ωB97M-V in C-PCM": 29.5}, "energy_without_thermal_terms_by_ωB97M-V_kJ_per_mol": -58.7, "centre": "Si2", "centre's_charge": 1.93, "centre's_neighbours": [{"atoms": "Si2–N5", "group": "N(Si)(Si), which leaves", "length_ang": 1.879, "bond_order": 0.54, "charge": -1.26, "hydrogen_bonds_accepted": 1}, {"atoms": "Si2–F1", "group": "F", "length_ang": 1.699, "bond_order": 0.49, "charge": -0.62, "hydrogen_bonds_accepted": 1, "angle_from_the_leaving_atom": 90}, {"atoms": "Si2–F3", "group": "F", "length_ang": 1.716, "bond_order": 0.5, "charge": -0.6, "hydrogen_bonds_accepted": 1, "angle_from_the_leaving_atom": 178}, {"atoms": "Si2–F4", "group": "F", "length_ang": 1.691, "bond_order": 0.51, "charge": -0.63, "hydrogen_bonds_accepted": 0, "angle_from_the_leaving_atom": 91}, {"atoms": "Si2–F9", "group": "F", "length_ang": 1.683, "bond_order": 0.52, "charge": -0.62, "hydrogen_bonds_accepted": 0, "angle_from_the_leaving_atom": 92}, {"atoms": "Si2–O12", "group": "OH₂", "length_ang": 1.897, "bond_order": 0.4, "charge": -0.69, "hydrogen_bonds_accepted": 0, "angle_from_the_leaving_atom": 90}], "other_changing_bonds": [{"atoms": "N5–H27", "length_ang": 1.445, "bond_order": 0.29}, {"atoms": "F8–H24", "length_ang": 0.949, "bond_order": 0.69}, {"atoms": "F10–H24", "length_ang": 2.051, "bond_order": 0.04}, {"atoms": "F10–H27", "length_ang": 1.051, "bond_order": 0.51}]}, {"from": "intermediate 1", "to": "an adduct", "point": "saddle 9", "what": "Between the two ends of its descents, Si2–O12 forms.", "unstable_mode_per_cm": "80i", "that_mode_mostly_changes": ["Si2–O12"], "free_energy_at_25_C_kJ_per_mol": {"ωB97M-V": 14.4, "PBE0-D3(BJ)": 29.4, "r²SCAN-D4": 13.2, "LC-ωPBE-D3(BJ)": 25.8, "ωB97M-V in C-PCM": 33.5}, "energy_without_thermal_terms_by_ωB97M-V_kJ_per_mol": -63.0, "centre": "Si2", "centre's_charge": 1.97, "centre's_neighbours": [{"atoms": "Si2–N5", "group": "N(Si)(Si), which leaves", "length_ang": 1.757, "bond_order": 0.7, "charge": -1.33, "hydrogen_bonds_accepted": 0}, {"atoms": "Si2–F1", "group": "F", "length_ang": 1.682, "bond_order": 0.52, "charge": -0.61, "hydrogen_bonds_accepted": 0, "angle_from_the_leaving_atom": 92}, {"atoms": "Si2–F3", "group": "F", "length_ang": 1.672, "bond_order": 0.56, "charge": -0.59, "hydrogen_bonds_accepted": 1, "angle_from_the_leaving_atom": 151}, {"atoms": "Si2–F4", "group": "F", "length_ang": 1.64, "bond_order": 0.58, "charge": -0.61, "hydrogen_bonds_accepted": 0, "angle_from_the_leaving_atom": 108}, {"atoms": "Si2–F9", "group": "F", "length_ang": 1.73, "bond_order": 0.47, "charge": -0.58, "hydrogen_bonds_accepted": 1, "angle_from_the_leaving_atom": 90}, {"atoms": "Si2–O12", "group": "OH₂", "length_ang": 2.718, "bond_order": 0.09, "charge": -0.77, "hydrogen_bonds_accepted": 0, "angle_from_the_leaving_atom": 80}]}], "net_reaction": {"about": "That bond's reaction with the neutral reagent, between separate molecules in the continuum with no explicit water, each at 1 mol/L but for water, which is pure. Against eight measured equilibria, ωB97M-V's net reactions are 28 kJ/mol (109%) too favourable for the four in which HF replaces a borate's OH, and 6 (47%) off on average for the rest. Against the NBS tables (Wagman et al., J. Phys. Chem. Ref. Data 11, Suppl. 2, 1982), ωB97M-V in SMD hydrates a lone HF 14 kJ/mol (43%) too weakly, and a water 4 kJ/mol (16%) too strongly, which by itself makes the side with HF too high.", "smiles": "F + F[Si](F)(F)N([SiH3])[SiH3] >> F[Si](F)(F)F + [SiH3]N[SiH3]", "free_energy_at_25_C_kJ_per_mol": {"ωB97M-V": -50.0, "PBE0-D3(BJ)": -47.3, "r²SCAN-D4": -57.0, "LC-ωPBE-D3(BJ)": -43.2, "CCSD(T)": -53.4, "ωB97M-V in C-PCM": -51.4}, "energy_without_thermal_terms_by_ωB97M-V_kJ_per_mol": -40.1}, "other_saddles_or_held_points": {"about": "These are the structures' own B3LYP-D4 energies, with no thermal terms, above the reactants' complex. None is on the paths above.", "list": [{"between": ["an adduct", "an adduct"], "is_a_saddle": true, "energy_kJ_per_mol": -56.5, "changing_bonds_ang": ["O–H 1.22", "O–H 1.19"]}, {"between": ["the products' complex", "an adduct"], "is_a_saddle": true, "energy_kJ_per_mol": -47.5, "changing_bonds_ang": ["Si–N 3.16"]}, {"between": ["an adduct", "an adduct"], "is_a_saddle": true, "energy_kJ_per_mol": -6.9, "changing_bonds_ang": ["Si–O 3.12"]}, {"between": ["intermediate 1", "an adduct"], "is_a_saddle": true, "energy_kJ_per_mol": 2.4, "changing_bonds_ang": ["N–H 1.33", "F–H 1.19", "F–H 1.10", "O–H 1.19"]}, {"between": ["an adduct", "an adduct"], "is_a_saddle": true, "energy_kJ_per_mol": 20.3, "changing_bonds_ang": ["Si–F 2.91", "F–H 1.20", "F–H 1.02", "F–H 1.09", "O–H 1.40"]}]}, "starts_in_the_search": 8675, "doubts": ["Some of these results are doubtful; see the notes after them."], "series": ["Si–N(SiH₃)₂, with NH₂ or F on the centre, in which what changes is the number of F groups on the centre", "SiF₃ bound to N, in which what changes is the group that leaves", "SiF₃ bound to SiH₃ through a bridge, in which what changes is the bridge", "SiF₃–N(SiH₃)₂ with each etchant"], "structures_ang": {"the separate cluster": ["F -1.927 -1.935 0.408", "Si -1.650 -0.385 0.175", "F -2.467 0.034 -1.125", "F -2.358 0.335 1.406", "N -0.030 0.000 -0.006", "Si 1.137 -0.373 1.275", "Si 0.601 0.782 -1.466", "H 1.771 0.876 1.752", "H 2.174 -1.291 0.753", "H 0.373 -1.018 2.368", "H 2.046 0.982 -1.212", "H 0.401 -0.089 -2.646", "H -0.073 2.082 -1.682"], "the reactants' complex": ["F 0.722 -3.119 -0.343", "Si 1.514 -1.789 -0.709", "F 2.712 -2.331 -1.638", "F 2.325 -1.302 0.574", "N 0.674 -0.648 -1.611", "Si -1.065 -0.354 -1.519", "Si 1.515 0.316 -2.835", "F 2.078 2.203 -0.141", "F 0.096 -2.597 2.833", "F -0.295 -1.056 1.071", "O -1.631 2.489 2.205", "O -2.610 -0.073 2.046", "O 0.769 1.282 1.676", "H -1.404 0.792 -0.653", "H -1.451 0.013 -2.908", "H -1.803 -1.574 -1.139", "H 0.867 1.644 -2.899", "H 2.941 0.439 -2.468", "H 1.404 -0.333 -4.165", "H -2.100 1.621 2.127", "H -0.060 -1.954 2.082", "H -1.954 3.018 1.460", "H -0.042 1.820 1.858", "H -1.813 -0.489 1.641", "H -3.323 -0.216 1.405", "H 0.418 0.385 1.443", "H 1.514 1.812 0.606"], "saddle 1": ["F 0.664 -3.124 -0.319", "Si 1.440 -1.774 -0.661", "F 2.627 -2.339 -1.607", "F 2.314 -1.299 0.588", "N 0.650 -0.629 -1.610", "Si -1.073 -0.269 -1.525", "Si 1.549 0.244 -2.855", "F 2.005 2.314 -0.162", "F 0.094 -2.521 2.853", "F -0.218 -1.064 0.982", "O -1.644 2.423 2.270", "O -2.570 -0.153 2.028", "O 0.777 1.305 1.672", "H -1.378 0.878 -0.646", "H -1.447 0.120 -2.910", "H -1.859 -1.463 -1.154", "H 0.923 1.575 -3.018", "H 2.961 0.384 -2.439", "H 1.488 -0.475 -4.151", "H -2.096 1.548 2.166", "H -0.028 -1.925 2.069", "H -1.988 2.971 1.548", "H -0.049 1.812 1.882", "H -1.777 -0.540 1.595", "H -3.295 -0.295 1.399", "H 0.452 0.407 1.418", "H 1.477 1.888 0.589"], "intermediate 1": ["F 1.166 2.841 2.059", "Si 0.845 1.691 0.944", "F 1.956 0.472 0.882", "F 1.761 2.531 -0.209", "N -0.584 1.742 -0.031", "Si -2.162 1.622 0.711", "Si -0.448 2.011 -1.752", "F 0.992 -2.033 -2.339", "F 0.031 0.782 2.169", "F 1.521 -3.169 1.543", "O 2.569 -1.823 -0.533", "O -1.342 -1.972 -0.903", "O -0.474 -1.874 1.630", "H -3.144 2.201 -0.240", "H -2.227 2.409 1.965", "H -2.582 0.229 0.996", "H -1.731 1.583 -2.368", "H 0.632 1.188 -2.343", "H -0.230 3.434 -2.115", "H 2.468 -0.924 -0.161", "H -0.280 -0.944 1.873", "H 1.675 -1.943 -1.572", "H -0.831 -1.847 0.697", "H 2.268 -2.413 0.199", "H 0.636 -2.589 1.603", "H -0.560 -1.945 -1.496", "H -1.924 -1.261 -1.213"], "saddle 2": ["F 0.156 -2.116 0.134", "Si -0.146 -0.655 0.882", "F -1.005 0.752 1.263", "F 0.286 0.113 -0.576", "N 1.361 -0.371 1.750", "Si 1.429 -0.742 3.442", "Si 2.727 0.258 0.889", "F -0.991 -1.450 2.084", "F -2.129 -1.008 -0.279", "F -1.436 -0.036 -4.094", "O -1.572 2.693 -0.594", "O -2.781 0.655 -1.836", "O 0.497 -0.982 -3.003", "H 0.367 -0.047 4.215", "H 2.739 -0.292 3.977", "H 1.310 -2.197 3.724", "H 3.062 -0.557 -0.307", "H 2.533 1.661 0.436", "H 3.909 0.241 1.788", "H -2.172 3.338 -0.189", "H -2.341 0.473 -2.697", "H -1.295 2.104 0.139", "H -2.378 1.497 -1.482", "H 0.441 -1.950 -2.950", "H -2.421 -0.260 -0.994", "H -0.615 -0.460 -3.651", "H 0.466 -0.662 -2.071"], "intermediate 2": ["F -1.081 -2.500 0.865", "Si -0.933 -0.809 0.904", "F -0.848 0.952 0.868", "F -0.506 -0.811 -0.794", "N 0.820 -0.890 1.406", "Si 1.598 0.519 2.012", "Si 1.638 -2.399 1.284", "F -1.524 -0.727 2.491", "F -2.577 -0.664 0.344", "F 0.797 2.151 -2.687", "O -1.308 2.310 -1.229", "O -3.058 0.641 -1.928", "O 1.619 0.056 -1.957", "H 2.912 0.137 2.602", "H 0.837 1.201 3.093", "H 1.899 1.548 0.976", "H 3.092 -2.188 1.534", "H 1.198 -3.425 2.272", "H 1.534 -3.021 -0.063", "H -0.507 2.284 -1.837", "H -2.056 1.694 -1.623", "H -1.049 1.840 -0.375", "H -3.966 0.983 -1.910", "H 0.866 -0.331 -1.428", "H -2.965 0.078 -1.119", "H 1.211 1.211 -2.360", "H 2.363 0.160 -1.342"], "saddle 3": ["F 3.143 -0.650 -0.637", "Si 1.754 0.303 -0.411", "F 1.431 -0.540 1.065", "F 0.854 -0.916 -1.277", "N 0.157 1.310 -0.150", "Si 0.142 2.844 -1.012", "Si -0.464 1.286 1.494", "F 2.028 1.110 -1.881", "F 2.673 1.446 0.443", "F -2.526 -1.957 -0.470", "O -0.352 -3.001 -0.421", "O -1.813 0.137 -1.409", "O 0.654 -2.950 1.947", "H -0.974 3.664 -0.468", "H 1.378 3.646 -0.859", "H -0.145 2.645 -2.452", "H -1.070 -0.025 1.822", "H 0.535 1.649 2.528", "H -1.559 2.290 1.585", "H -0.033 -3.088 0.547", "H -2.563 0.755 -1.382", "H 0.192 -2.244 -0.793", "H -1.339 -2.612 -0.407", "H 1.001 -2.044 1.784", "H -0.970 0.581 -0.878", "H -2.141 -0.788 -0.971", "H 0.005 -2.852 2.661"], "intermediate 3": ["F -0.034 -1.645 1.159", "Si 1.302 -0.583 1.245", "F 2.533 0.577 1.293", "F 1.466 -0.693 -0.449", "N 0.011 0.914 0.950", "Si 0.757 2.391 0.227", "Si -1.024 1.268 2.390", "F 2.373 -1.850 1.481", "F 1.043 -0.402 2.908", "F -2.197 0.343 -0.779", "O 0.963 -0.098 -3.048", "O -1.465 -1.159 -2.477", "O -0.620 -3.227 -0.970", "H 1.445 3.142 1.294", "H -0.371 3.207 -0.285", "H 1.647 2.040 -0.891", "H -2.059 2.218 1.916", "H -0.213 1.935 3.424", "H -1.678 0.036 2.862", "H 0.937 0.861 -3.192", "H -0.611 -0.765 -2.800", "H -1.891 -0.323 -1.538", "H 1.253 -0.205 -2.119", "H -0.399 -2.716 -0.161", "H -1.193 -1.983 -1.986", "H -1.309 -3.851 -0.696", "H -0.666 0.569 0.242"], "held point 1": ["F 0.050 -2.578 1.038", "Si 1.414 -1.861 1.743", "F 2.688 -0.985 2.375", "F 1.887 -1.406 0.241", "N -0.157 0.975 0.655", "Si 1.168 2.076 0.789", "Si -1.606 0.913 1.597", "F 2.041 -3.295 2.170", "F 0.438 -1.240 2.894", "F -2.570 -0.061 -1.459", "O 1.052 -0.620 -2.426", "O -1.066 -1.927 -1.393", "O -0.625 1.582 -2.608", "H 2.328 1.541 0.038", "H 1.514 2.237 2.223", "H 0.872 3.434 0.252", "H -2.673 1.824 1.096", "H -1.264 1.357 2.971", "H -2.165 -0.457 1.625", "H 0.571 0.238 -2.503", "H -0.255 -1.542 -1.830", "H -1.944 -0.888 -1.392", "H 1.553 -0.567 -1.596", "H -0.860 1.793 -3.524", "H -0.769 -2.155 -0.487", "H -1.408 1.118 -2.246", "H -0.212 0.495 -0.245"], "the products' complex": ["F -1.338 3.562 0.068", "Si -0.228 2.324 0.317", "F 0.718 0.954 0.625", "F -0.219 1.957 -1.332", "N 0.839 -0.989 -1.557", "Si 0.131 -0.611 -3.099", "Si 2.013 -2.219 -1.208", "F -0.317 2.588 2.010", "F 1.099 3.335 0.181", "F -0.458 -1.650 2.764", "O -0.415 0.564 3.747", "O -1.447 -1.355 0.215", "O -1.738 1.186 0.521", "H -1.309 -0.283 -2.961", "H 0.266 -1.828 -3.939", "H 0.808 0.514 -3.792", "H 1.993 -2.499 0.249", "H 3.402 -1.836 -1.580", "H 1.651 -3.441 -1.965", "H -0.423 -0.715 3.163", "H 0.896 -0.180 -0.924", "H -0.355 1.296 3.085", "H 0.355 0.672 4.329", "H -0.692 -1.411 -0.415", "H -1.072 -1.593 1.089", "H -1.630 0.180 0.368", "H -2.529 1.478 0.041"], "saddle 4": ["F -1.031 -2.104 -2.833", "Si -1.982 -1.224 -1.910", "F -3.299 -1.074 -2.829", "F -2.569 -2.104 -0.717", "N -1.472 0.343 -1.564", "Si 0.213 0.864 -1.499", "Si -2.663 1.623 -1.305", "F 1.657 0.148 2.943", "F 2.833 -1.836 -0.378", "F 1.817 1.763 4.635", "O 0.051 -1.874 -0.350", "O 3.370 0.024 1.049", "O -0.648 -0.791 2.078", "H 0.727 0.945 -0.118", "H 0.212 2.240 -2.062", "H 1.061 0.001 -2.344", "H -2.950 2.356 -2.561", "H -3.908 1.014 -0.784", "H -2.096 2.562 -0.310", "H 1.025 -1.891 -0.417", "H 1.749 1.063 3.901", "H 0.194 -0.401 2.428", "H 2.698 0.095 1.793", "H 3.061 -1.034 0.227", "H 3.293 0.851 0.546", "H -0.150 -1.529 0.553", "H -1.192 -0.029 1.828"], "saddle 5": ["F 0.074 -1.006 -2.454", "Si -1.146 -0.933 -1.269", "F -1.676 -2.412 -1.742", "F -2.269 -0.948 0.007", "N -1.837 0.505 -1.961", "Si -1.219 1.102 -3.483", "Si -3.125 1.326 -1.111", "F 2.070 -0.436 3.339", "F 2.648 -0.864 -0.568", "F 2.505 0.692 5.374", "O 0.079 -0.903 -0.077", "O 3.811 -0.821 1.506", "O -0.215 -0.657 2.302", "H 0.175 1.603 -3.390", "H -2.071 2.245 -3.896", "H -1.294 0.088 -4.563", "H -3.441 2.565 -1.865", "H -4.374 0.529 -1.033", "H -2.730 1.737 0.259", "H 1.039 -0.888 -0.336", "H 2.320 0.215 4.513", "H 0.693 -0.547 2.740", "H 3.157 -0.649 2.250", "H 3.173 -0.830 0.349", "H 4.451 -0.091 1.533", "H -0.080 -0.775 1.088", "H -0.718 0.153 2.487"], "saddle 6": ["F -0.378 0.982 0.846", "Si -0.630 -0.681 1.005", "F -0.900 -2.353 1.162", "F -1.727 -0.405 2.183", "N -1.227 -0.727 -0.711", "Si -1.840 -2.309 -1.322", "Si -2.219 0.713 -1.164", "F 2.224 1.520 -1.430", "F 0.569 2.641 3.803", "F 2.407 2.831 2.369", "O 0.989 -0.871 1.362", "O 0.817 -0.360 -2.152", "O 2.797 0.963 0.842", "H -2.210 -2.070 -2.736", "H -3.040 -2.734 -0.574", "H -0.756 -3.308 -1.285", "H -1.336 1.779 -1.672", "H -3.129 0.263 -2.241", "H -3.023 1.161 -0.011", "H -0.164 -0.541 -1.405", "H 1.370 2.723 3.173", "H 2.136 0.247 1.086", "H 1.289 -1.778 1.524", "H 1.404 0.443 -1.849", "H 1.389 -1.144 -2.129", "H 2.559 1.247 -0.159", "H 2.629 1.768 1.483"], "saddle 7": ["F 0.032 -2.666 -0.149", "Si 0.421 -1.161 -0.751", "F 1.762 -1.615 -1.585", "F -0.727 -1.329 -1.924", "N 0.558 0.707 -1.361", "Si 1.244 1.841 -0.121", "Si 1.324 0.906 -2.989", "F -1.782 -0.403 0.289", "F -1.931 0.183 2.491", "F 1.151 -2.168 2.944", "O 0.973 -0.595 0.707", "O -2.205 1.608 -1.394", "O -0.881 -1.573 4.086", "H 0.327 2.006 1.017", "H 2.624 1.466 0.228", "H 1.309 3.140 -0.847", "H 0.858 2.205 -3.523", "H 0.914 -0.190 -3.882", "H 2.786 0.936 -2.780", "H -0.430 1.025 -1.489", "H 0.282 -1.943 3.445", "H -1.487 -2.328 4.160", "H 1.012 -1.213 1.465", "H -2.684 1.318 -2.185", "H -2.273 0.856 -0.762", "H -1.839 -0.103 1.411", "H -1.338 -0.910 3.497"], "saddle 8": ["F -0.165 -0.342 -1.249", "Si -0.284 -0.997 0.314", "F 0.733 -2.288 -0.180", "F -0.195 -1.567 1.903", "N -1.333 0.465 0.855", "Si -2.975 0.477 0.208", "Si -1.232 0.947 2.546", "F 0.896 1.584 -2.735", "F -1.641 -1.915 -0.072", "F -0.376 2.377 -0.431", "O 3.021 0.342 -1.161", "O 1.288 -0.010 0.706", "O 2.813 -2.262 -1.919", "H -3.547 1.821 0.488", "H -2.975 0.274 -1.255", "H -3.863 -0.514 0.863", "H -1.840 2.299 2.663", "H 0.169 1.032 3.005", "H -1.998 0.045 3.442", "H 2.498 -2.410 -2.824", "H 3.044 -0.569 -1.552", "H 2.582 0.890 -1.835", "H 2.016 -2.356 -1.352", "H 0.379 1.287 -1.996", "H 1.777 -0.333 1.480", "H 1.970 0.147 -0.045", "H -0.761 1.578 0.132"], "saddle 9": ["F 0.626 -0.472 -2.833", "Si -0.238 0.450 -1.723", "F -1.465 -0.681 -1.830", "F -0.763 1.558 -2.812", "N 1.241 1.054 -0.991", "Si 2.777 0.495 -1.593", "Si 1.148 2.245 0.277", "F 1.316 -1.126 2.521", "F -1.153 1.148 -0.431", "F -0.805 -0.613 3.336", "O -2.350 -0.018 1.588", "O 0.339 -1.612 -0.049", "O -3.108 -1.928 0.036", "H 2.957 -0.973 -1.479", "H 3.035 0.890 -3.002", "H 3.842 1.123 -0.769", "H 2.523 2.742 0.539", "H 0.628 1.716 1.561", "H 0.330 3.423 -0.109", "H -2.786 -2.821 0.238", "H -2.674 -0.848 1.087", "H -1.858 0.501 0.899", "H -1.665 -0.295 2.355", "H -0.480 -2.051 0.223", "H 0.779 -1.384 0.794", "H 0.386 -0.892 2.902", "H -2.582 -1.630 -0.734"]}, "notes_on_the_results": {"doubts": ["For saddle 4: the surface is so flat that the vibrations don't confirm it as a saddle."]}, "run_times": ["search by a learned potential (OrbMol-v2) plus a model of solvation (27 atoms): 777 s on 32 vCPUs (AMD EPYC).", "convergence of saddles, with the descents to their ends, by B3LYP-D4 in C-PCM water, in PySCF, 15 runs (27 atoms): 262 to 845 s each on 16 vCPUs (AMD EPYC, Intel Xeon).", "relaxation of the lowest candidates by B3LYP-D4 in C-PCM water, in PySCF, 7 runs (27 atoms): 43 to 973 s each on 16 vCPUs (AMD EPYC, Intel Xeon).", "vibrations by B3LYP-D4 in C-PCM water, in PySCF, 15 runs (27 atoms): 460 to 979 s each on 32 vCPUs (AMD EPYC, Intel Xeon).", "def2-TZVPD single points in PySCF, in four functionals in SMD water, and in ωB97M-V also in C-PCM and a vacuum, 17 runs (27 atoms): 543 to 821 s each on 8 vCPUs (AMD EPYC, Intel Xeon).", "search by a learned potential (OrbMol-v2) plus a model of solvation, 3 runs (13 to 14 atoms): 105 to 416 s each on 16 vCPUs (AMD EPYC).", "relaxation of the lowest candidates by B3LYP-D4 in C-PCM water, in PySCF, 9 runs (2 to 14 atoms): 12 to 225 s each on 4 vCPUs (AMD EPYC, Intel Xeon).", "vibrations by B3LYP-D4 in C-PCM water, in PySCF (13 atoms): 154 s on 16 vCPUs (Intel Xeon).", "vibrations by B3LYP-D4 in C-PCM water, in PySCF, 5 runs (2 to 14 atoms): 7 to 282 s each on 4 vCPUs (AMD EPYC).", "def2-TZVPD single points in PySCF, in four functionals in SMD water, and in ωB97M-V also in C-PCM and a vacuum, 6 runs (2 to 14 atoms): 11 to 206 s each on 4 vCPUs (AMD EPYC, Intel Xeon).", "search by a learned potential (OrbMol-v2) plus a model of solvation, 3 runs (2 to 10 atoms): 11 to 133 s each on 4 vCPUs (AMD EPYC, Intel Xeon)."]}